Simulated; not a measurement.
{"formula": "Y3Ir3Al", "space_group": "Cmcm", "property": "relaxed structure and formation energy", "method": {"name": "r²SCAN", "program": "our DFT code", "known_error": "On alloys and other crystals with few anions or none in our tests, it missed measured formation enthalpies by 0.05 eV per atom and volumes by 1.5% on average. Its competing phases and elements may have used any of our builds. Put on one zero, their energies agreed within 0.13 meV per atom in nine of ten, but about one magnetic run in fifty ended in another state."}, "notes": ["A learned potential took the relaxation's first steps, and DFT finished it. No distortion of lower symmetry was looked for, except any that an order of spins or orbitals brings, so the crystal may be unstable against one.", "The values with spin–orbit coupling rest on a further run, with no atom moved. All the others leave it out. In our tests on six compounds, our DFT code and VASP differed by 0.01 eV per atom on average in the coupling's effect on the formation energy.", "The hull is built from a list of measured and predicted phases of these elements, in the same method. Most of those were relaxed by a learned potential and then loosely by DFT, which in a few left the potential's cell as it was.", "In our tests the cohesive energies of 22 transition metals missed by 0.4 eV per atom on average, and a compound carries its elements' errors in proportion.", "The states at the Fermi level are averaged over about 0.1 eV.", "A label such as Y1 counts that element's sites, in the structure's order.", "The formation energy is relative to hcp Y (ferromagnetic in r²SCAN, unlike the real metal; the moments lower that metal by about 40 meV per Y atom), fcc Ir and fcc Al.", "Our list of phases has no other structure of this formula, so none was compared."], "structure": {"cell": {"a": 4.09, "b": 10.282, "c": 13.738}, "sites": [["Y", "4c", 0, 0.0137, 0.25], ["Y", "8f", 0, 0.2949, 0.106], ["Ir", "4c", 0, 0.7285, 0.25], ["Ir", "8f", 0, 0.4154, 0.5878], ["Al", "4a", 0, 0, 0]], "relaxed_in": "r²SCAN", "before_relaxation": {"source": "a calculated one from the Alexandria database", "space_group": "Cmcm", "cell": {"a": 4.116, "b": 10.32, "c": 13.806}, "sites": [["Y", "4c", 0, 0.013, 0.25], ["Y", "8f", 0, 0.295, 0.106], ["Ir", "4c", 0, 0.7286, 0.25], ["Ir", "8f", 0, 0.4159, 0.588], ["Al", "4a", 0, 0, 0]]}}, "values": {"formation_energy_eV_per_atom": -0.956, "energy_above_hull_meV_per_atom": 4, "cohesive_energy_eV_per_atom": 6.29, "band_gap_eV": 0.0, "states_at_fermi_level_per_eV_per_atom": 0.53, "unenhanced_sommerfeld_coefficient_mJ_per_K2_per_mol_of_atoms": 1.24, "density_g_per_cm3": 10.01, "volume_Å3_per_atom": 20.63, "magnetic_order": "none", "formation_energy_with_spin_orbit_eV_per_atom": -0.944, "band_gap_with_spin_orbit_eV": 0.0, "states_at_fermi_level_with_spin_orbit_per_eV_per_atom": 0.5, "dimensions_of_bonding": 3, "is_polar": false, "nearest_neighbours_Å": {"Ir–Al": 2.53, "Ir–Ir": 2.67, "Y–Ir": 2.93}, "neighbours": {"Y1": "7 Ir (1 at 2.93, 2 at 3.01 and 4 at 3.11 Å), 2 Al at 3.44 Å and 6 Y (2 at 3.50 and 4 at 3.63 Å)", "Y2": "6 Ir (2 at 2.93, 1 at 2.94 and 3 at 2.99 Å), 3 Al (2 at 3.28 and 1 at 3.36 Å) and 5 Y (1 at 3.50, 2 at 3.63 and 2 at 3.68 Å)", "Ir1": "2 Ir at 2.67 Å and 7 Y (5 at 2.93 and 2 at 3.01 Å)", "Ir2": "2 Al at 2.53 Å, 2 Ir at 2.67 and 2.97 Å and 6 Y (1 at 2.94, 3 at 2.99 and 2 at 3.11 Å)", "Al": "4 Ir at 2.53 Å and 8 Y (4 at 3.28, 2 at 3.36 and 2 at 3.44 Å) [icosahedron]"}, "lowest_mixture_of_other_formulas": [{"formula": "Y2Ir2Al", "space_group": "Immm", "share_of_atoms": 0.536, "formation_energy_eV_per_atom": -0.998, "structure_is_from": "OQMD"}, {"formula": "Y4Ir3", "space_group": "R-3m", "share_of_atoms": 0.25, "formation_energy_eV_per_atom": -0.859, "structure_is_from": "Alexandria"}, {"formula": "Y2Ir3Al", "space_group": "R-3m", "share_of_atoms": 0.214, "formation_energy_eV_per_atom": -0.981, "structure_is_from": "Alexandria"}], "energy_above_that_mixture_meV_per_atom": 4}, "notes_on_the_results": {"notes": ["The relaxed crystal is itself among the listed phases, one from Alexandria.", "No lower state came from starting with parallel or opposed spins."]}, "run_times": {"relaxation_and_ground_state": ["The learned potential PET-MAD, first guess at the structure, which DFT may not use (14 atoms): 11 s on 4 vCPUs (AMD EPYC).", "Our DFT code, r²SCAN single point, 10 runs: from 17 s to 57 s (both of those: 14 atoms, 120 k-points, spin-polarised, light settings) on 4 vCPUs, summing to 6.0 min.", "Our DFT code, r²SCAN single point (28 atoms, 60 k-points, spin-polarised, light settings): 16 s on 16 vCPUs (AMD EPYC).", "Our DFT code, r²SCAN relaxation, 2 runs (14 atoms): 78 s (300 k-points, 5 steps) and 2.7 min (180 k-points, 7 steps) on 4 vCPUs.", "Our DFT code, r²SCAN single point with band energies (14 atoms, 160 k-points, bands at 147 k-points): 55 s on 4 vCPUs (AMD EPYC 9R45).", "Our DFT code, r²SCAN single point with density of states (14 atoms, 96 k-points, 768-point k-mesh for the density of states): 41 s on 4 vCPUs (Intel Xeon 6975P-C).", "Our DFT code, r²SCAN+SOC single point with density of states (14 atoms, 96 k-points, 768-point k-mesh for the density of states): 47 s on 16 vCPUs (Intel Xeon).", "Together these used 64 vCPU-minutes."]}}